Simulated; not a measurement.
{"formula": "C7H9CuMo3N5O10", "space_group": "P2_1/m", "property": "relaxed structure and formation energy", "method": {"name": "r²SCAN+rVV10", "program": "dft", "known_error": "On molecular and organic crystals with hydrogen in our tests, none with a Hubbard U, it put 14 formation energies 0.1 eV per atom below their measured enthalpies, and made volumes 5% too small, on average. Its competing phases and elements may have used any of our builds. Put on one zero, their energies agreed within 0.13 meV per atom in nine of ten, but about one magnetic run in fifty ended in another state."}, "notes": ["The hull is built from a list of measured and predicted phases of these elements, in the same method. Most of those were relaxed by a learned potential and then loosely by DFT, which in a few left the potential's cell as it was.", "In our tests the cohesive energies of 22 transition metals missed by 0.4 eV per atom on average, and a compound carries its elements' errors in proportion.", "The formation energy leaves out zero-point energy, which matters with so much hydrogen, and in our tests those of compounds rich in N–H bonds lay 0.06 to 0.19 eV per atom below their measured enthalpies.", "An organic compound can lie far above the hull and still keep, since its bonds change only over high barriers.", "The groups are judged by their atoms' distances, and leave out bonds to metals.", "A label such as Mo1 counts that element's sites, in the structure's order.", "Our list of phases has no other structure of this formula, so none was compared.", "r²SCAN binds monovalent Cu in oxides too weakly against divalent Cu and the metal, by about 0.1 eV for each Cu atom in our test against measurement. So it makes Cu₂O unstable against CuO and Cu, though the real one is stable.", "Without a U, the gap in r²SCAN+rVV10 of a compound with moments on an open d shell can be several times too narrow.", "r²SCAN+rVV10 can choose the wrong magnetic order, or give one to a crystal that really has none."], "structure": {"cell": {"a": 8.745, "b": 7.525, "c": 11.353, "beta": 90.74}, "sites": [["Cu", "2a", 0, 0, 0], ["Mo", "2e", 0.3284, 0.25, 0.8787], ["Mo", "4f", 0.3758, 0.0021, 0.1239], ["C", "2e", 0.0234, 0.25, 0.5038], ["C", "2e", 0.1846, 0.25, 0.4652], ["C", "2e", 0.5986, 0.25, 0.481], ["C", "2e", 0.7653, 0.25, 0.505], ["C", "2e", 0.8911, 0.25, 0.4318], ["C", "4f", 0.0913, 0.606, 0.7637], ["O", "2e", 0.1357, 0.25, 0.9191], ["O", "2e", 0.3279, 0.25, 0.7292], ["O", "2e", 0.3826, 0.25, 0.0827], ["O", "2e", 0.5799, 0.25, 0.8899], ["O", "4f", 0.1795, 0.5346, 0.0983], ["O", "4f", 0.3918, 0.0213, 0.2719], ["O", "4f", 0.3922, 0.0125, 0.9166], ["N", "2e", 0.8278, 0.25, 0.6138], ["N", "2e", 0.8934, 0.25, 0.3071], ["N", "2e", 0.9829, 0.25, 0.6164], ["N", "4f", 0.0701, 0.6595, 0.8721], ["H", "2e", 0.261, 0.25, 0.5415], ["H", "2e", 0.5357, 0.25, 0.5633], ["H", "2e", 0.77, 0.25, 0.6901], ["H", "4f", 0.0905, 0.0301, 0.7323], ["H", "4f", 0.2097, 0.1335, 0.4112], ["H", "4f", 0.4354, 0.6333, 0.5704]], "relaxed_in": "r²SCAN+rVV10", "before_relaxation": {"source": "a measured one from the Crystallography Open Database", "space_group": "P2_1/m", "cell": {"a": 8.833, "b": 7.572, "c": 11.472, "beta": 90.61}, "sites": [["Cu", "2a", 0, 0, 0], ["Mo", "2e", 0.3311, 0.25, 0.8806], ["Mo", "4f", 0.3752, 0.0017, 0.1203], ["C", "2e", 0.0194, 0.25, 0.503], ["C", "2e", 0.1815, 0.25, 0.4703], ["C", "2e", 0.6034, 0.25, 0.4716], ["C", "2e", 0.766, 0.25, 0.5], ["C", "2e", 0.8911, 0.25, 0.4314], ["C", "4f", 0.0888, 0.6074, 0.7643], ["O", "2e", 0.1395, 0.25, 0.919], ["O", "2e", 0.3308, 0.25, 0.7329], ["O", "2e", 0.381, 0.25, 0.0798], ["O", "2e", 0.5787, 0.25, 0.8898], ["O", "4f", 0.1825, 0.5352, 0.0969], ["O", "4f", 0.3904, 0.0257, 0.2662], ["O", "4f", 0.3933, 0.0123, 0.9178], ["N", "2e", 0.8244, 0.25, 0.6089], ["N", "2e", 0.8969, 0.25, 0.3063], ["N", "2e", 0.9778, 0.25, 0.6152], ["N", "4f", 0.0678, 0.6585, 0.8716], ["H", "2e", 0.2447, 0.25, 0.5411], ["H", "2e", 0.5452, 0.25, 0.5438], ["H", "2e", 0.7673, 0.25, 0.6713], ["H", "4f", 0.0935, 0.0121, 0.7393], ["H", "4f", 0.2035, 0.1443, 0.4242], ["H", "4f", 0.4217, 0.6443, 0.574]]}}, "values": {"formation_energy_eV_per_atom": -0.775, "energy_above_hull_meV_per_atom": 190, "cohesive_energy_eV_per_atom": 5.05, "band_gap_eV": 1.41, "gap_is_direct": false, "least_direct_gap_eV": 1.5, "density_g_per_cm3": 3.0, "volume_Å3_per_atom": 10.67, "magnetic_order": "antiferromagnetic", "kind_of_order_is_decided_in_this_method": true, "net_moment_μB_per_formula_unit": 0.0, "covalent_groups_of_non_metals_per_formula_unit": {"C7H9N5": 1}, "dimensions_of_bonding": 2, "is_polar": false, "nearest_neighbours_Å": {"N–H": 1.01, "C–H": 1.08, "C–N": 1.31, "Mo–O": 1.69, "Cu–O": 1.93}, "neighbours": {"Cu": "4 O (2 at 1.93 and 2 at 2.41 Å) and 2 N at 1.99 Å [CuO₄N₂ octahedron, uneven bonds, angles 85 to 95°]", "Mo1": "6 O (4 at 1.70 to 1.92 and 2 at 2.20 to 2.36 Å) [MoO₆ octahedron, uneven bonds, angles 73 to 106°]", "Mo2": "6 O (5 at 1.69 to 2.09 and 1 at 2.36 Å) [MoO₆ octahedron, uneven bonds, angles 73 to 104°]", "C1, C4 and C5": "1 N at 1.33 to 1.42 Å and 2 C at 1.39 to 1.48 Å", "C2 and C3": "3 H at 1.09 Å and 1 C at 1.48 Å", "C6": "1 H at 1.08 Å and 2 N at 1.31 and 1.36 Å (N–C–N 109°)", "O1": "1 Mo at 1.75 Å and 2 Cu at 2.41 Å", "O2 and O6": "1 Mo at 1.69 to 1.70 Å", "O3": "3 Mo (2 at 1.92 and 1 at 2.36 Å, the nearest two 152° apart)", "O4": "3 Mo (2 at 1.94 and 1 at 2.20 Å, the nearest two 155° apart)", "O5": "1 Mo at 1.76 Å and 1 Cu at 1.93 Å (Mo–O–Cu 149°)", "O7": "3 Mo (1 at 1.92, 1 at 2.09 and 1 at 2.36 Å, the nearest two 106° apart)", "N1": "1 H at 1.01 Å, 1 C at 1.34 Å and 1 N at 1.36 Å (C–N–N 114°)", "N2": "3 C (2 at 1.36 and 1 at 1.42 Å)", "N3": "1 C at 1.33 Å and 1 N at 1.36 Å (C–N–N 105°)", "N4": "1 C at 1.31 Å, 1 N at 1.36 Å (C–N–N 108°) and 1 Cu at 1.99 Å", "H1, H2, H4, H5 and H6": "1 C at 1.08 to 1.09 Å", "H3": "1 N at 1.01 Å, facing 2 O at 2.52 Å (N–H···O 116°)"}, "shortest_distances_of_other_pairs_Å": {"Mo–Mo": 3.21, "Cu–Mo": 3.56, "Cu–Cu": 3.76}, "lowest_mixture_of_other_formulas": [{"formula": "NH4CH2O2N", "space_group": "Ibam", "share_of_atoms": 0.275, "formation_energy_eV_per_atom": -0.731, "structure_is_from": "the Materials Project"}, {"formula": "MoO2", "space_group": "P2_1/c", "share_of_atoms": 0.257, "formation_energy_eV_per_atom": -2.156, "structure_is_from": "the Materials Project"}, {"formula": "NH4HCO3", "space_group": "Pccn", "share_of_atoms": 0.214, "formation_energy_eV_per_atom": -0.965, "structure_is_from": "the Materials Project"}, {"formula": "C", "share_of_atoms": 0.154}, {"formula": "N2", "space_group": "P4_2/mnm", "share_of_atoms": 0.071, "formation_energy_eV_per_atom": -0.047, "structure_is_from": "the Materials Project"}, {"formula": "Cu", "share_of_atoms": 0.029}], "energy_above_that_mixture_meV_per_atom": 190}, "measured": ["Measured at 173 K: a = 8.833 Å, b = 7.572 Å, c = 11.472 Å and β = 90.61° (Lysenko et al., Inorganic chemistry, 2015; COD 4344850). The relaxed volume is 2.6% smaller. In the measured cell, the relaxed fractional coordinates put every atom but H within 0.12 Å of its measured place, and every H within 0.24 Å. A measured place of H is often rough, above all where it was found with X-rays, which hardly see H and put it too near the atom that it is bonded to."], "notes_on_the_results": {"notes": ["DFT reaches this structure both by itself and after a learned potential has taken the relaxation's first steps. No distortion of lower symmetry was looked for, except any that an order of spins or orbitals brings, so the crystal may be unstable against one.", "Through its 4 O and 2 N, Cu shares corners with 2 Cu (Cu–O–Cu 102°) and 4 Mo. Through its 6 O, Mo1 shares edges with 4 Mo, and corners with 2 Cu. Through its 6 O, Mo2 shares edges with 3 Mo, and corners with 1 Cu and 2 Mo (Mo–O–Mo 152 to 155°). That count leaves out C.", "The strongest bonds, judged by their lengths, form layers, and the shortest contact between those is O–H at 2.20 Å. Between atoms other than H it is O–N at 3.10 Å.", "The formation energy is relative to fcc Cu, bcc Mo, graphite, O₂ molecules, N₂ molecules and H₂ molecules.", "The band gap is indirect, from the zone-boundary point k = (0, 0, 0.5) to the zone-boundary point k = (0.5, 0.5, −0.5). The least direct gap lies at the zone-boundary point k = (0.5, 0, 0). Here k is in the reciprocal axes of the conventional cell."]}, "run_times": {"relaxation_and_ground_state": ["The learned potential PET-MAD, first guess at the structure, which DFT may not use (70 atoms): 37 s on 4 vCPUs (AMD EPYC).", "r²SCAN+rVV10 single point, 21 runs: from 9 s (70 atoms, 12 k-points, light settings) to 55 s (140 atoms, 9 k-points, spin-polarised, light settings) on 16 vCPUs (AMD EPYC), summing to 9.4 min.", "r²SCAN+rVV10 relaxation, 4 runs (70 atoms, spin-polarised): from 50 s (60 k-points, 2 steps) to 1.7 min (60 k-points, 6 steps) on 16 vCPUs (AMD EPYC), summing to 4.6 min.", "r²SCAN+rVV10 single point with band energies, 3 runs (70 atoms, 60 k-points, spin-polarised): from 67 s (bands at 15 k-points) to 2.0 min (bands at 83 k-points) on 16 vCPUs (AMD EPYC), summing to 4.7 min.", "Together these used 5.0 vCPU-hours."]}}